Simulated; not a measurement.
{"formula": "Cu14AuGe", "space_group": "Amm2", "property": "Bader charges", "method": {"name": "r²SCAN, with Bader's analysis of the density", "program": "our DFT code", "known_error": "In our tests on over 100 crystals, our DFT code's and VASP's mean charges of an element differed by 0.01 e in the median, and by about 0.3 e at most, in perchlorates, where our DFT code's match a calculation with all the electrons."}, "notes": ["Sites are numbered by element in the order of the structure's list, and are given only where an element's atoms differ by 0.05 e or more.", "A Bader charge is not an oxidation state: in a salt it's usually smaller, and in an alloy it also counts how the atoms share the space.", "Our own script averages the atoms' charges, and gives any maximum of the density on a bond between two like atoms of a non-metal or metalloid to those atoms.", "Electrons between the atoms, as in an electride, count as an atom's unless the density has a maximum there.", "The values leave out spin–orbit coupling."], "structure": {"cell": {"a": 8.414, "b": 5.195, "c": 8.883}, "sites": [["Cu", "2a", 0, 0, 0], ["Cu", "2a", 0, 0, 0.4994], ["Cu", "4c", 0.24, 0, 0.6659], ["Cu", "4c", 0.2467, 0, 0.1664], ["Cu", "4d", 0, 0.2477, 0.2488], ["Cu", "4e", 0.5, 0.2484, 0.5845], ["Cu", "8f", 0.2401, 0.247, 0.4195], ["Au", "2b", 0.5, 0, 0.8353], ["Ge", "2b", 0.5, 0, 0.3334]], "relaxed_in": "r²SCAN", "starting_structure": "a calculated one from the Alexandria database"}, "values": {"mean_charges_e": {"Cu": 0.04, "Au": -0.62, "Ge": 0.1}, "charges_of_unlike_sites_e": {"Cu1": 0.01, "Cu2": 0.0, "Cu3": 0.04, "Cu4": 0.0, "Cu5": 0.01, "Cu6": 0.11, "Cu7": 0.05}, "mean_basin_volumes_Å3": {"Cu": 11.6, "Au": 17.4, "Ge": 14.0}}, "ground_state": {"method": "r²SCAN", "program": "our DFT code", "energy_above_hull_meV_per_atom": 38, "magnetic_order": "none"}, "run_times": {"this_property": ["Our DFT code, r²SCAN single point with Bader charges (16 atoms, 1,080 k-points): 2.4 min on 16 vCPUs (Intel Xeon)."]}}